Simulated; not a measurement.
{"formula": "MgFeO3", "space_group": "R-3", "property": "band gap", "method": {"name": "HSE06, without phonons or spin–orbit coupling", "program": "dft", "known_error": "In our tests on 44 magnetic insulators of 3d metals, HSE06 missed the measured gap, mostly an edge of absorption, by 0.7 eV on average, and was usually too wide."}, "notes": ["Whether the gap is direct is judged in the zone of the magnetic cell, which is 4 times as large as the crystal's primitive cell and folds its bands.", "The remaining notes are on the crystal's structure and ground state.", "r²SCAN+U can choose the wrong magnetic order, or give one to a crystal that really has none."], "caution": "The crystal's structure or ground state is in some doubt; see the notes after the results.", "structure": {"cell": {"a": 5.021, "c": 13.714}, "sites": [["Mg", "6c", 0, 0, 0.142], ["Fe", "6c", 0, 0, 0.3482], ["O", "18f", 0.0202, 0.3753, 0.921]], "relaxed_in": "r²SCAN+U (U = 2.5 eV on Fe)", "starting_structure": "a calculated one from the Open Quantum Materials Database"}, "values": {"band_gap_eV": 1.69, "gap_type": "indirect", "least_direct_gap_eV": 1.77, "sizes_of_the_largest_moments_within_atomic_spheres_μB": {"Fe": 3.96, "O": 0.12}}, "ground_state": {"method": "r²SCAN+U", "program": "dft", "energy_above_hull_meV_per_atom": 105, "band_gap_eV": 0.66, "magnetic_order": "antiferromagnetic"}, "notes_on_the_results": {"notes": ["The remaining notes are on the crystal's structure and ground state.", "Another structure of this formula, one from the Materials Project in space group P-1, lies 10 meV per atom below the crystal.", "In its magnetic order, a distortion shifts atoms by up to 0.07 Å, which is averaged out in the structure that is given."]}, "run_times": {"this_property": ["HSE06 single point with band energies (40 atoms, 16 k-points, bands at 5 k-points, spin-polarised): 1.9 min on 16 vCPUs (AMD EPYC)."]}}